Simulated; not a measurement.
{"formula": "Cu2MgGeSe4", "space_group": "I-42m", "property": "lattice thermal conductivity", "of": {"temperature_K": 600}, "method": {"name": "the phonons' Boltzmann equation with three-phonon, four-phonon and isotope scattering, and wave-like tunnelling between branches, on forces from r²SCAN", "program": "The DFT code, phono3py 4.13 and FourPhonon 1.3, with our own scripts for the force constants", "known_error": "In our tests near 300 K, some in PBEsol, crystals that were too anharmonic for this method or had imaginary modes came out at 0.3 to 4 times the measured value."}, "notes": ["The crystal is taken as perfectly ordered, and any mixing of its elements on one kind of site, as in a solid solution, would usually lower the conductivity, and greatly if their masses differ widely.", "Wavevectors q are in the reciprocal axes of the conventional cell.", "The remaining notes are on the crystal's structure and ground state.", "r²SCAN puts Cu's and Ag's filled d levels too high, so such a compound's gap is typically 0.6 to 1.1 eV too narrow, and can close."], "caution": "Some of these results are doubtful; see the notes after them.", "values": {"conductivity_W_per_m_K": null}, "structure": {"cell": {"a": 5.72, "c": 11.06}, "sites": [["Cu", "4d", 0, 0.5, 0.25], ["Mg", "2a", 0, 0, 0], ["Ge", "2b", 0, 0, 0.5], ["Se", "8i", 0.2357, 0.2357, 0.3678]], "relaxed_in": "r²SCAN", "starting_structure": "a calculated one, made by putting other elements into a structure from the Materials Project or the Crystallography Open Database and relaxing it with the learned potential PET-OMat"}, "ground_state": {"method": "r²SCAN", "program": "dft", "energy_above_hull_meV_per_atom": 18, "magnetic_order": "none"}, "notes_on_the_results": {"notes": ["The conductivity isn't settled, since in displacements as large as thermal motion's at 600 K the cubic forces are 30.7% of the harmonic ones, and we trust force constants of the lattice at rest only up to 30%. Its phonons' widths are on average 5.9% of their frequencies. The fitted force constants give no imaginary phonon.", "The solution itself came to 2.18 W/(m K), as a mean over directions. That and the figures below may be far off, and count as no values. In our tests, crystals that were too anharmonic mostly came out at 0.4 to 0.9 times their measured conductivities, but CuI at 4 times. The force constants were fitted to the forces in 140 randomly displaced supercells, with Born charges found by perturbation theory with r²SCAN.", "By direction, the solution came to 2.27 W/(m K) in the plane of a and b, and 1.98 along c.", "The heat capacity is 1.80 MJ/(m³ K). In displacements as large as classical thermal motion's, the cubic forces are 31% of the harmonic ones. The strongest bonds set that figure, which says little of a loosely held atom. Over all the modes, most of which carry little heat, the phonons' widths are on average 5.9% of their frequencies, and would be 3.3% without four-phonon scattering. Four-phonon collisions make 27% of the scattering of those that carry the heat.", "Half of the heat is carried by phonons below 29 cm⁻¹, and nine tenths below 77, in a spectrum that reaches 304 and whose widest gap runs from 204 to 251. Half is carried by free paths of over 54 nm, in modes that hold 0.38% of the heat capacity. Half is carried by phonons that are faster than 2.2 km/s, and half by those that live longer than 22 ps. These medians follow whichever modes still carry the heat, so more scattering can raise them.", "By frequency, in steps of 20 cm⁻¹ from zero, the shares of the heat are 24, 45, 16, 6, 4 and 2%, with 3% above 120. By branch, counted from the lowest at each wavevector, the first 6 carry 33, 31, 21, 1, 2 and 3%, and the other 18 together 9%.", "These are the 8 modes with the largest shares of the heat on this mesh of 1,210 wavevectors, each with its number of equivalent wavevectors, its frequency, speed and lifetime, and their joint share: branch 3 at q = (1/11, 0, 0), ×4, 22 cm⁻¹, 4.0 km/s, 53 ps, 5.7%; branch 2 at q = (1/11, 0, 0), ×4, 14 cm⁻¹, 2.6 km/s, 120 ps, 5.2%; branch 1 at q = (1/11, 0, 0), ×4, 13 cm⁻¹, 2.5 km/s, 110 ps, 4.5%; branch 3 at q = (1/11, 0, 1/5), ×8, 35 cm⁻¹, 4.2 km/s, 16 ps, 3.5%; branch 1 at q = (1/11, 0, 1/5), ×8, 14 cm⁻¹, 1.7 km/s, 91 ps, 3.4%; branch 2 at q = (1/11, 0, 1/5), ×8, 21 cm⁻¹, 2.5 km/s, 42 ps, 3.3%; branch 3 at q = (0, 0, 1/5), ×2, 24 cm⁻¹, 4.0 km/s, 46 ps, 2.9%; branch 1 at q = (0, 0, 1/5), ×2, 16 cm⁻¹, 2.5 km/s, 98 ps, 2.4%. The modes nearest Γ also stand for the longer waves that the mesh misses, so their shares, and those of the lowest frequencies, depend on the mesh. The four-phonon rates are sampled at random, so the lifetime and share of a mode that is scattered mostly that way can be far off.", "It would be 37% higher without four-phonon scattering, the same with one isotope of each element, and 1% lower by relaxation times, which treat every collision as resisting the flow. Tunnelling between modes gives 8% of it, or 0.17 W/(m K), which is left out of the shares of the heat above. Our own correction for the longest sound waves, which phono3py's mesh samples poorly, gives 16% of the conductivity. In grains of 100 nm, whose walls scatter every phonon, it is 1.36 W/(m K), or 62% as much. Of the heat in those grains, tunnelling aside, half is carried below 39 cm⁻¹ and nine tenths below 95, and the lowest three branches carry 76%. With the bulk crystal's tunnelling, the conductivity within such a grain is 1.46 W/(m K) along a, 1.46 along b and 1.16 along c. Tunnelling isn't calculated again for the mean values without four-phonon scattering, with one isotope of each element and in grains, but is held at 0.17 W/(m K).", "By the fitted force constants, the lowest optical mode at Γ is 61 cm⁻¹, moving the atoms mostly perpendicular to c, with 52% of its kinetic energy on Se and 31% on Cu; and the lowest mode of the waves that double the cell, at q = (1/2, 1/2, 0), is 44 cm⁻¹, moving the atoms mostly perpendicular to c, with 54% of its kinetic energy on Cu and 46% on Se.", "At 600 K its phonons are strongly damped. Heat then also shifts their frequencies, which is left out, and can change the value by a third or more.", "A separate calculation of its harmonic spectrum, by frozen waves, found no imaginary mode at its own wavevectors."]}, "run_times": {"this_property": ["Drawing of randomly displaced supercells: 1 s on 4 vCPUs (Intel Xeon).", "r²SCAN single point, 144 runs: from 15 s (24 atoms, 32 k-points) to 72 s (40 atoms, 60 k-points) on 16 vCPUs, summing to 67 min.", "r²SCAN DFPT permittivity and Born charges with their ground state (8 atoms, 200 k-points, further k-points of its own for the field's response): 2.1 min on 4 vCPUs (Intel Xeon 6975P-C).", "phono3py and FourPhonon, phonon Boltzmann transport with three-phonon scattering and randomly sampled four-phonon processes, after a fit of force constants to given forces (8 atoms, 1,210 three-phonon q-points): 2.6 min on 16 vCPUs (AMD EPYC).", "Together these used 19 vCPU-hours."]}}